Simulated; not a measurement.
{"formula": "Ca3Pd4Zn4", "space_group": "Immm", "property": "electric field gradients and quadrupole couplings", "method": {"name": "r²SCAN", "program": "our DFT code", "known_error": "In our tests on 74 crystals, 83 quadrupole couplings of various elements lay typically 10% from the measured ones, and within 25% four times in five, though small ones can be far off."}, "notes": ["The gradients are for atoms at rest. Vzz is the tensor's principal value of largest size. A coupling is the size of eQVzz/h, for the isotope's tabulated quadrupole moment Q (Stone, IAEA, INDC(NDS)-0833, 2021). A site's number counts its element's sites in the structure's order."], "caution": "Some of these results are doubtful; see the notes after them.", "structure": {"cell": {"a": 3.95, "b": 4.222, "c": 26.457}, "sites": [["Ca", "2a", 0, 0, 0], ["Ca", "4j", 0.5, 0, 0.3534], ["Pd", "4i", 0, 0, 0.4496], ["Pd", "4j", 0.5, 0, 0.1921], ["Zn", "4i", 0, 0, 0.2519], ["Zn", "4j", 0.5, 0, 0.098]], "relaxed_in": "r²SCAN", "starting_structure": "a calculated one from the Alexandria database"}, "values": {"sites": {"Ca1": {"Vzz_1e21_V_per_m2": 1.3, "asymmetry": 0.68, "isotope": "43Ca", "quadrupole_coupling_size_MHz": 1.28, "highest_NQR_line_MHz": 0.261}, "Ca2": {"Vzz_1e21_V_per_m2": 1.23, "asymmetry": 0.94, "isotope": "43Ca", "quadrupole_coupling_size_MHz": 1.21, "highest_NQR_line_MHz": 0.235}, "Pd1": {"Vzz_1e21_V_per_m2": 3.23, "asymmetry": 0.94, "isotope": "105Pd", "quadrupole_coupling_size_MHz": 51.5, "highest_NQR_line_MHz": 13.8}, "Pd2": {"Vzz_1e21_V_per_m2": -3.01, "asymmetry": 0.4, "isotope": "105Pd", "quadrupole_coupling_size_MHz": 48.1, "highest_NQR_line_MHz": 14.0}, "Zn1": {"Vzz_1e21_V_per_m2": -0.95, "asymmetry": 0.53, "Vzz_axis": "along c", "isotope": "67Zn", "quadrupole_coupling_size_MHz": 2.81, "highest_NQR_line_MHz": 0.803}, "Zn2": {"Vzz_1e21_V_per_m2": 8.49, "asymmetry": 0.1, "Vzz_axis": "along a", "isotope": "67Zn", "quadrupole_coupling_size_MHz": 25.0, "highest_NQR_line_MHz": 7.49}}}, "ground_state": {"method": "r²SCAN", "program": "our DFT code", "energy_above_hull_meV_per_atom": 74, "magnetic_order": "none"}, "notes_on_the_results": {"notes": ["At Zn1, a coarser mesh of k-points changes the gradient by 11%.", "The gradient at Pd1 and Pd2 is what is left of large parts that cancel. In our repeats of gradients over 0.3 × 10²¹ V/m² that passed our other checks, our DFT code's and VASP's sizes differed by over a quarter at 3 of 36 sites of Pd and 12 of 55 of Pt.", "At Ca1, Ca2, Pd1 and Pd2, a coarser mesh of k-points may change the gradient by up to a quarter, or by 0.04 × 10²¹ V/m² where it is small.", "Where the asymmetry is near 1, Vzz's sign and axis say little."]}, "run_times": {"this_property": ["Our DFT code, r²SCAN single point with electric field gradients (11 atoms, 960 k-points): 19 s on 16 vCPUs (AMD EPYC).", "Our DFT code, r²SCAN single point with electric field gradients (11 atoms, 392 k-points): 38 s on 4 vCPUs (AMD EPYC).", "Together these used 7.6 vCPU-minutes."]}}